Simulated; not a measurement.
{"formula": "GaAl2VO6", "space_group": "R3", "property": "piezoelectric response", "method": {"name": "r²SCAN+U (U = 1 eV on V), from the Berry phases and stresses of strained cells, the Born charges and the vibrations at Γ, at 0 K, with those charges from Berry phases, and with the electronic permittivity in HSE06, in its magnetic order and averaged over that order's domains", "program": "dft", "known_error": "In our tests of r²SCAN on three crystals like wurtzite, d₃₃ was 2 to 20% from the measured one, and a soft crystal's coefficients, or those whose electrons' and atoms' parts largely cancel, can be much further off; none of those tests was on a magnet."}, "notes": ["Perturbation theory here doesn't take r²SCAN with spin, so the electronic permittivity, on which k² and g rest in part, is HSE06's. In our tests HSE06's electronic permittivity was 5% below the measured one in MnO, and 7 to 25% below PBEsol+U's in four oxides.", "The coefficients are the independent ones of one structural domain, in Voigt's notation, with x along a and y in the plane of a and b. e is for a held strain, and d for a free crystal. Both change sign in the inverted crystal.", "The remaining notes are on the crystal's structure and ground state.", "In our tests on oxides, the gap in r²SCAN with a U missed measured ones by 0.5 eV on average, and was about as often too wide as too narrow.", "r²SCAN+U can choose the wrong magnetic order, or give one to a crystal that really has none."], "caution": "Some of these results are doubtful; see the notes after them.", "structure": {"cell": {"a": 4.907, "c": 13.226}, "sites": [["Ga", "3a", 0, 0, 0], ["Al", "3a", 0, 0, 0.2067], ["Al", "3a", 0, 0, 0.71], ["V", "3a", 0, 0, 0.5021], ["O", "9b", 0.0366, 0.6849, 0.2761], ["O", "9b", 0.0447, 0.353, 0.7755]], "relaxed_in": "r²SCAN+U (U = 1 eV on V)", "starting_structure": "a calculated one from the Alexandria database"}, "values": {"largest_longitudinal_e_C_per_m2": 1.11, "largest_longitudinal_d_pC_per_N": 4.3, "largest_shear_d_pC_per_N": 8.1, "size_of_hydrostatic_d_pC_per_N": 2.3, "largest_longitudinal_g_mV_m_per_N": 34.9, "largest_thickness_coupling_k2_percent": 2.6, "largest_shear_thickness_coupling_k2_percent": 5.3, "largest_clamped_film_e31f_C_per_m2": 0.97, "largest_harvesting_figure_GPa": 8.0, "e_C_per_m2": {"e11": -0.64, "e14": 0.11, "e15": 0.61, "e22": -0.04, "e31": 0.31, "e33": 0.9}, "d_pC_per_N": {"d11": -2.8, "d14": 1.8, "d15": 5.7, "d22": 0.2, "d31": 0.0, "d33": 2.3}, "elastic_constants_GPa": {"C11": 427, "C12": 191, "C13": 133, "C33": 395, "C44": 106, "C14": 15.0, "C15": -1.7}}, "ground_state": {"method": "r²SCAN+U", "program": "dft", "energy_above_hull_meV_per_atom": 38, "magnetic_order": "antiferromagnetic"}, "notes_on_the_results": {"notes": ["The longitudinal e is largest in size along (x, y, z) = (−0.82, 0.00, 0.57), at +1.11 C/m². Of that, +0.15 comes from the electrons with the atoms held, and +0.96 from the atoms' shifts.", "A plate's most nearly longitudinal thickness vibration has a coupling k² of up to 2.6%, with the plate's normal along (x, y, z) = (0.37, 0.69, 0.62). Along it, the static permittivity with the cell held is 13.3, and the stiffness against stretching is 384 GPa. A shear thickness vibration's k² is up to 5.3%, with the normal along (x, y, z) = (0.88, 0.43, 0.21). Its motion is along (x, y, z) = (−0.47, 0.69, 0.54), with an e of 0.85 C/m² in size and a stiffness at zero field of 114 GPa. The static permittivity along that normal is 12.9.", "In a film that its substrate holds in the plane, the transverse coefficient e₃₁,f, which is the charge on its faces for a stretch in the plane, is up to 0.97 C/m² in size, with the film's normal along (x, y, z) = (0.47, 0.86, 0.21). With that normal, e₃₁,f is −0.97 C/m² for a stretch along (x, y, z) = (0.84, −0.51, 0.21), against −0.37 for one across that. Of the −0.97, −0.27 comes from the electrons with the atoms held, and −0.70 from the atoms' shifts, to which the vibration at 249 cm⁻¹ (53% Ga, 32% O and 11% V, by kinetic energy) gives −0.43. The harvesting figure e₃₁,f²/ε is up to 8.0 GPa, with the normal along (x, y, z) = (0.47, 0.86, 0.20), where the film's relative permittivity is 13.4.", "In size, the largest longitudinal d is 4.3 pC/N, along (x, y, z) = (−0.88, 0.00, 0.47). The largest voltage coefficient g of a plate with electrodes on its faces, which is d over the free crystal's permittivity, both along its normal, is 34.9 mV m/N, along (x, y, z) = (−0.89, 0.00, 0.46). The largest shear coefficient of any cut is 8.1 pC/N in size, with the field along (x, y, z) = (0.00, −1.00, 0.07), and the shear in a plane that contains the field. The hydrostatic coefficient, which is the polarisation that an equal pressure on all sides gives, is 2.3 pC/N in size. For a field along the polar axis, in whichever sense gives the larger result, the least of the three principal strain coefficients is 0.0 pC/N. That is no further from zero than its error of 0.8 pC/N, so its sign isn't settled.", "For comparison, the crystal was relaxed again and calculated wholly in PBEsol, with a U of 2.4 eV on V. Its volume there is 0.3% larger. Its gap on the k-mesh is then 1.73 eV. That gives a largest longitudinal e of 1.23 C/m² and d of 5.4 pC/N. That relaxation, and any run in PBEsol with phonons or Berry phases, count in this record's times, but not in its values."]}, "run_times": {"this_property": ["r²SCAN+U finite-difference Γ-point phonons with their ground state (20 atoms, 80 k-points, spin-polarised): 21 min on 16 vCPUs (Intel Xeon).", "r²SCAN+U single point with Berry-phase polarisation, 74 runs (20 atoms, spin-polarised): from 32 s (144 k-points) to 1.7 min (245 k-points) on 16 vCPUs (Intel Xeon), summing to 64 min.", "HSE06 single point (20 atoms, 24 k-points, spin-polarised): 4.2 min on 16 vCPUs (Intel Xeon).", "HSE06 DFPT permittivity and Born charges with their ground state (20 atoms, 24 k-points, further k-points of its own for the field's response, spin-polarised): 6.9 min on 16 vCPUs (Intel Xeon).", "PBEsol+U single point, 4 runs (20 atoms, spin-polarised): from 12 s (32 k-points, light settings) to 28 s (60 k-points) on 4 vCPUs (AMD EPYC), summing to 74 s.", "PBEsol+U single point (20 atoms, 210 k-points, spin-polarised): 17 s on 16 vCPUs (AMD EPYC).", "PBEsol+U search for the lowest filling of the orbitals, 2 runs (20 atoms, 18 k-points, spin-polarised, light settings): 9 to 38 s each on 4 vCPUs (AMD EPYC).", "PBEsol+U relaxation (20 atoms, 60 k-points, spin-polarised, 5 steps): 19 s on 16 vCPUs (AMD EPYC).", "PBEsol+U single point with band energies, 2 runs (20 atoms, 210 k-points, spin-polarised): 22 s (bands at 33 k-points) and 46 s (bands at 196 k-points) on 16 vCPUs (AMD EPYC).", "PBEsol+U DFPT Γ-point phonons, permittivity and Born charges with their ground state (20 atoms, 80 k-points, further k-points of its own for the field's response, spin-polarised): 3.8 min on 16 vCPUs (Intel Xeon).", "PBEsol+U single point with Berry-phase polarisation, 13 runs (20 atoms, 245 k-points, spin-polarised): 27 to 68 s each on 16 vCPUs (Intel Xeon), summing to 9.4 min.", "Together these used 30 vCPU-hours."]}}